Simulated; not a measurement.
{"formula": "SrMg22Ga6", "space_group": "Fm-3m", "property": "plasma frequency and Fermi velocity", "method": {"name": "r²SCAN", "program": "The DFT code and BoltzTraP2 26.3.1", "known_error": "In our tests on 28 metals, its plasma frequencies missed the measured ones by 13% in the median and were mostly too high, most of all in the magnets Fe and FeSn, at 1.7 and 2.6 times the measured."}, "notes": ["BoltzTraP2 interpolated the bands from 4285 irreducible k-points. The sums over the Fermi surface are at 300 K, without spin–orbit coupling. The plasma frequency is Drude's, unscreened. All electrons are taken to have one mean free path λ, which isn't calculated. Correlations that make electrons heavier are left out."], "values": {"plasma_frequency_eV": 3.54, "rms_fermi_velocity_1e5_m_per_s": 5.54, "resistivity_times_mean_free_path_1e-16_ohm_m2": 24.8}, "structure": {"cell": {"a": 13.783}, "sites": [["Sr", "4a", 0, 0, 0], ["Mg", "8c", 0.25, 0.25, 0.25], ["Mg", "32f", 0.3817, 0.3817, 0.3817], ["Mg", "48h", 0, 0.1757, 0.1757], ["Ga", "24e", 0.2623, 0, 0]], "relaxed_in": "r²SCAN", "starting_structure": "a calculated one from the Alexandria database"}, "ground_state": {"method": "r²SCAN", "program": "dft", "energy_above_hull_meV_per_atom": 51, "magnetic_order": "none"}, "notes_on_the_results": {"notes": ["On their own k-mesh, these sums have 0.35 states per eV and atom at the Fermi level."]}, "run_times": {"this_property": ["r²SCAN single point with band energies, 19 runs (29 atoms, 4×4×4 k-mesh): from 13 s (bands at 10 k-points) to 5.0 min (bands at 1,071 k-points) on 16 vCPUs (Intel Xeon), summing to 43 min.", "BoltzTraP2, band interpolation and Boltzmann transport, 7 runs (29 atoms): from 4 s (7 bands, 10 irreducible k-points) to 41 s (8 bands, 1,540 irreducible k-points) on 4 vCPUs (AMD EPYC), summing to 72 s.", "BoltzTraP2, band interpolation and Boltzmann transport (29 atoms, 8 bands, 4,285 irreducible k-points): 4.2 min on 32 vCPUs (AMD EPYC).", "Together these used 14 vCPU-hours."]}}